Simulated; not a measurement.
{"formula": "Ra2B5O9I", "space_group": "Pnn2", "property": "point defect", "of": {"defect": "Eu on Ra's site", "site_is_one_of": [["Ra", "4c", 0.0218, 0.2125, 0], ["Ra", "4c", 0.2235, 0.5451, 0.1549]]}, "method": {"name": "r²SCAN supercell at one k-point, searched from several starting structures in PBEsol, corrected for its size, and set against HSE06's band edges", "program": "VASP 6.6.1, with our DFT code for the band edges and the permittivity, and pydefect 0.10.1 for the correction", "known_error": "Levels of a 4f shell weren't checked against measurement, but in r²SCAN Eu's lay 1.1 and 2.9 eV nearer the valence band, in two crystals, than an empirical model of spectra puts them; formation energies were 0.5 eV off for Schottky and Frenkel pairs, nearly all in halides, and a like calculation of neutral oxygen vacancies was 0.8 eV off."}, "notes": ["Charges from +1 to −1 were calculated, in a supercell of 136 atoms whose images lie 13.5 Å apart. There, at one mean-value k-point, away from Γ, VASP relaxed eleven defect structures with PBEsol, and then, with r²SCAN, the best at each charge that the defect held. A relaxation stops, often at its first step in the second functional, once it is predicted to gain under 4 meV more in the first or 8 meV in the second, and that gain is counted. One that runs out of steps may have up to 50 meV left. The size correction (after Kumagai and Oba) uses a static permittivity of 6.8 to 7.4 by axis.", "The band edges are HSE06's, by our DFT code, 5.3 eV apart. Aligned by the mean electrostatic potential, HSE06's valence-band top lies 0.50 eV below r²SCAN's, and its conduction-band bottom 0.17 eV above r²SCAN's, whose gap is 4.68 eV with the supercell's settings. These values leave out spin–orbit coupling, which narrows the ground state's gap by 0.15 eV. Unless it is said below, a deep level stays put while those edges move, so its depth changes by that edge's shift.", "Each charge's spin was set by Hund's rule. Only the nearest neighbours are listed, so longer bonds may be left out.", "The remaining notes are on the crystal's structure and ground state.", "Nearly all the compounds of Ra from which the hull is built are copies of like elements' compounds, so a missing competing phase is likelier than usual.", "The gap in r²SCAN is typically 20 to 30% too narrow, by our tests.", "With spin–orbit coupling a gap in r²SCAN is usually too narrow, so it needn't be nearer the real one than the gap without."], "caution": "Some of these results are doubtful; see the notes after them.", "values": {"stable_charges": null, "transition_levels": null, "formation_energy_with_fermi_level_at_valence_band_top_eV": null, "formation_energy_with_fermi_level_in_mid_gap_eV": null}, "structure": {"cell": {"a": 12.027, "b": 11.881, "c": 6.745}, "sites": [["Ra", "4c", 0.0218, 0.2125, 0], ["Ra", "4c", 0.2235, 0.5451, 0.1549], ["B", "4c", 0.0477, 0.7324, 0.4697], ["B", "4c", 0.1763, 0.2963, 0.5], ["B", "4c", 0.216, 0.7156, 0.6782], ["B", "4c", 0.232, 0.8121, 0.3431], ["B", "4c", 0.2571, 0.9851, 0.1334], ["O", "4c", 0.062, 0.2763, 0.418], ["O", "4c", 0.0923, 0.7193, 0.654], ["O", "4c", 0.1212, 0.7542, 0.3134], ["O", "4c", 0.1851, 0.2625, 0.7092], ["O", "4c", 0.1997, 0.4193, 0.4837], ["O", "4c", 0.2168, 0.9342, 0.3009], ["O", "4c", 0.2417, 0.7301, 0.8853], ["O", "4c", 0.2432, 0.0989, 0.0977], ["O", "4c", 0.2326, 0.3, 0.0496], ["I", "2a", 0, 0, 0.6393], ["I", "2b", 0, 0.5, -0.1325]], "relaxed_in": "r²SCAN", "starting_structure": "a guess, made by putting other elements into a known structure and scaling its cell"}, "ground_state": {"method": "r²SCAN", "program": "our DFT code", "energy_above_hull_meV_per_atom": 8, "magnetic_order": "none"}, "notes_on_the_results": {"notes": ["The defect's levels aren't settled, since at a charge of +1 a run didn't finish or didn't settle.", "The study goes on without counting those runs of the defect, so none of the numbers below is settled. That leaves no calculated state at a charge of +1, though one there may be stable. It may lie far lower, so any formation energy below may be far too high, and any charge beyond those that were calculated is a guess. As the Fermi level rises through the gap, the defect's charge goes from 0 to −1. (0/−1) lies 5.12 eV above the valence-band top and 0.23 eV below the conduction-band bottom.", "At a charge of 0, with seven unpaired electrons and 99% of the atoms' spin on one Eu, it has 7 O at 2.50 to 3.51 Å, 1 B at 3.22 Å and 2 I at 3.24 Å, where Ra had 7 O at 2.75 to 3.33 Å, 1 B at 3.34 Å and 2 I at 3.52 to 3.54 Å, and lies 0.3 Å off the site. At a charge of −1, with eight unpaired electrons and 96% of the atoms' spin on one Eu, it has 7 O at 2.49 to 3.42 Å, 2 I at 3.23 Å and 1 B at 3.25 Å, where Ra had 7 O at 2.75 to 3.33 Å, 1 B at 3.34 Å and 2 I at 3.52 to 3.54 Å, and lies 0.3 Å off the site, and one I atom has moved 1.3 Å off its site.", "Formation energy, not settled: 0.48 eV with the Fermi level in mid-gap (0.48 eV at the valence-band top and 0.25 eV at the conduction-band bottom), under the conditions of growth that favour the defect most, with chemical potentials, counted from the elements at 0 K, of −3.31 eV for Eu and −3.01 eV for Ra, in equilibrium with solid RaB₂O₄ (structure by analogy) and solid Ra₂EuB₆O₁₂ (structure by analogy). These energies put the crystal 8 meV per atom above its competing phases of other formulas, which is within the functional's error, so it is taken as level with them, which narrows the chemical potentials' range or fixes them.", "At a charge of −1 the defect can capture a hole from the valence-band top, which frees 5.12 eV. Its luminescence isn't settled, since its levels aren't, so these numbers are only for information. The atoms then move, by 17.4 amu^½ Å in mass-weighted distance, and give 1.20 eV to phonons, so the emission peaks at 3.92 eV. Of that relaxation, 0.21 eV is the correction for the cell's size, mostly for the ions' polarisation beyond it. The motion and its forces are only those within the cell. By the forces that set off that motion, the phonons' mean energy is 29 meV, and so the Huang–Rhys factor is 41. That makes the band 0.44 eV wide at half its height in the cold, and 0.62 eV at 300 K. The two states' parabolas cross 3.2 eV up, which is the classical barrier to capture without light. Any error in HSE06's gap passes into these energies.", "At a charge of +1 at least one starting structure didn't settle, or rearranged the whole cell, and is left out. It didn't settle on every site, so a lower one may have been missed. Where Eu has a partly filled d or f shell, its levels are less sure, since r²SCAN misplaces such a shell. Spin–orbit coupling is left out, though it is strong in the f shell of Eu.", "The remaining notes are on the crystal's structure and ground state.", "The crystal's relaxation moved far from the starting structure.", "The ground state's band edges weren't searched for again with spin–orbit coupling, so its gap with that may be too wide."]}, "run_times": {"this_property": ["Our DFT code, r²SCAN single point (68 atoms, 12 k-points): 42 s on 16 vCPUs (Intel Xeon).", "Our DFT code, HSE06 single point with band energies (68 atoms, 4 k-points, bands at 1 k-point): 6.4 min on 32 vCPUs (Intel Xeon).", "Our DFT code, r²SCAN single point with band energies (68 atoms, 45 k-points, bands at 4 k-points): 2.2 min on 16 vCPUs (Intel Xeon).", "Our DFT code, r²SCAN DFPT Γ-point phonons, permittivity and Born charges with their ground state (68 atoms, 12 k-points, 96-point k-mesh for the field's response in a reduced basis): 90 min on 32 vCPUs (Intel Xeon).", "pydefect, finite-size charge corrections, 8 runs: 2 to 3 s each on 4 vCPUs, summing to 18 s.", "Its runs, timed or not, include those on the perfect crystal, and any on an element, but not those behind its hull of competing phases."]}}